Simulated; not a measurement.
{"formula": "CrTiN2", "space_group": "R-3m", "property": "relaxed structure and formation energy", "method": {"name": "r²SCAN", "program": "dft", "known_error": "On magnetic metals in our tests, it missed measured formation enthalpies by 0.08 eV per atom and volumes by 2% on average. Its competing phases and elements may have used any of our builds. Put on one zero, their energies agreed within 0.13 meV per atom in nine of ten, but about one magnetic run in fifty ended in another state."}, "notes": ["A learned potential took the relaxation's first steps, and DFT finished it. No distortion of lower symmetry was looked for, except any that an order of spins or orbitals brings, so the crystal may be unstable against one.", "The hull is built from a list of measured and predicted phases of these elements, in the same method. Most of those were relaxed by a learned potential and then loosely by DFT, which in a few left the potential's cell as it was.", "In our tests the cohesive energies of 22 transition metals missed by 0.4 eV per atom on average, and a compound carries its elements' errors in proportion.", "The states at the Fermi level are averaged over about 0.1 eV.", "Our list of phases has no other structure of this formula, so none was compared.", "The relaxed crystal is itself among the listed phases, one from the Materials Project.", "r²SCAN can give a metal moments that are too large, or that the real one lacks, and can choose the wrong order."], "values": {"formation_energy_eV_per_atom": -1.373, "energy_above_hull_meV_per_atom": 29, "cohesive_energy_eV_per_atom": 5.81, "band_gap_eV": 0.0, "states_at_fermi_level_per_eV_per_atom": 0.25, "unenhanced_sommerfeld_coefficient_mJ_per_K2_per_mol_of_atoms": 0.6, "density_g_per_cm3": 5.79, "volume_Å3_per_atom": 9.17, "magnetic_order": "ferrimagnetic", "kind_of_order_is_decided_in_this_method": true, "net_moment_μB_per_formula_unit": 2.03, "dimensions_of_bonding": 3, "is_polar": false, "nearest_neighbours_Å": {"Cr–N": 2.08, "Ti–N": 2.11}, "neighbours": {"Cr": "6 N at 2.08 Å, 6 Ti at 2.93 Å and 6 Cr at 2.99 Å [CrN₆ octahedron]", "Ti": "6 N at 2.11 Å, 6 Cr at 2.93 Å and 6 Ti at 2.99 Å [TiN₆ octahedron]", "N": "3 Cr at 2.08 Å and 3 Ti at 2.11 Å"}, "lowest_mixture_of_other_formulas": [{"formula": "CrN", "space_group": "Fm-3m", "share_of_atoms": 0.5, "formation_energy_eV_per_atom": -0.862, "structure_is_from": "the Materials Project"}, {"formula": "TiN", "space_group": "Fm-3m", "share_of_atoms": 0.5, "formation_energy_eV_per_atom": -1.943, "structure_is_from": "the Materials Project"}], "energy_above_that_mixture_meV_per_atom": 29}, "structure": {"cell": {"a": 2.993, "c": 14.196}, "sites": [["Cr", "3a", 0, 0, 0], ["Ti", "3b", 0, 0, 0.5], ["N", "6c", 0, 0, 0.252]], "relaxed_in": "r²SCAN", "before_relaxation": {"source": "a calculated one from the Materials Project", "space_group": "R-3m", "cell": {"a": 3.005, "c": 14.167}, "sites": [["Cr", "3a", 0, 0, 0], ["Ti", "3b", 0, 0, 0.5], ["N", "6c", 0, 0, 0.2519]]}}, "notes_on_the_results": {"notes": ["Through its 6 N, Cr shares edges with 6 Cr and 6 Ti, and corners with 6 Ti. Through its 6 N, Ti shares edges with 6 Cr and 6 Ti, and corners with 6 Cr.", "The formation energy is relative to antiferromagnetic bcc Cr, ω-Ti (lower in r²SCAN than its usual form) and N₂ molecules.", "Its electrons could fill whole bands, but these overlap the next by at least 1.41 eV."]}, "run_times": {"relaxation_and_ground_state": ["r²SCAN single point, 2 runs (4 atoms, spin-polarised): 5 s (256 k-points) and 9 s (864 k-points, light settings) on 4 vCPUs (AMD EPYC).", "r²SCAN relaxation (4 atoms, 1,323 k-points, spin-polarised, 6 steps): 15 s on 4 vCPUs (AMD EPYC).", "r²SCAN relaxation, 4 runs (spin-polarised): from 10 s (8 atoms, 675 k-points, 6 steps) to 18 s (8 atoms, 600 k-points, 7 steps) on 16 vCPUs (AMD EPYC), summing to 61 s.", "r²SCAN single point, 7 runs: from 5 s (4 atoms, 864 k-points, light settings) to 13 s (8 atoms, 1,352 k-points, spin-polarised) on 4 vCPUs (AMD EPYC), summing to 63 s.", "r²SCAN single point, 5 runs (16 atoms, spin-polarised): from 8 s to 20 s (both of those: 400 k-points, light settings) on 16 vCPUs (AMD EPYC), summing to 62 s.", "r²SCAN single point with band energies (4 atoms, 6,125 k-points, bands at 522 k-points, spin-polarised): 14 s on 16 vCPUs (AMD EPYC).", "Together these used 43 vCPU-minutes."]}}